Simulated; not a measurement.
{"formula": "Zr6FeAu2", "space_group": "P-62m", "property": "magnetocrystalline anisotropy and orbital moments", "method": {"name": "r²SCAN with spin–orbit coupling, in the projected form, by second variation, summed by tetrahedra", "program": "dft", "known_error": "On 20 ferromagnetic metals in our tests, given their measured structures and orders, it had the measured easy direction for 16 and the anisotropy constant within a factor of two for 10, but another order can reverse its sign. r²SCAN has no unique form for spins that can tilt. On 60 random magnets with small cells, in the DFT code but with smearing, older PAW data and coarser k-meshes, the spin–orbit part in its multicollinear form, which we trust less, differed from the projected form's by a median of 21%, and had the other sign for 6. In the projected form, second variation came within 10% of self-consistent runs for 56 of the 58 of those that had both."}, "notes": ["With so heavy an element, second variation can be a third off a self-consistent result.", "The anisotropy is for 0 K, and includes the dipolar energy. We haven't tested the orbital moments against measurements.", "An element's sites are numbered as they come in the structure.", "The remaining notes are on the crystal's structure and ground state.", "r²SCAN puts the magnetic metals Cr, Fe and Co too low in energy beside many of their compounds, so one that has been made can seem unstable, most of all where that element is among its competing phases."], "caution": "The crystal's structure or ground state is in some doubt; see the notes after the results.", "structure": {"cell": {"a": 7.872, "c": 3.395}, "sites": [["Zr", "3f", 0.4008, 0, 0], ["Zr", "3g", 0.7591, 0, 0.5], ["Fe", "1a", 0, 0, 0], ["Au", "2d", "1/3", "2/3", 0.5]], "relaxed_in": "r²SCAN", "starting_structure": "a calculated one from the Alexandria database"}, "values": {"anisotropy_constant_MJ_per_m3": -0.51, "anisotropy_energy_meV_per_magnetic_atom": -0.58, "easy_plane_at_right_angles_to": "c", "direction_is_clear_of_the_k_point_error": true, "orbital_moments_μB": {"spins along c": {"Zr1": -0.007, "Zr2": -0.006, "Fe": 0.018}, "spins along a": {"Zr1": 0.005, "Zr2": -0.005, "Fe": 0.03}}}, "ground_state": {"method": "r²SCAN", "program": "dft", "energy_above_hull_meV_per_atom": 78, "magnetic_order": "ferrimagnetic", "kind_of_order_is_decided_in_this_method": false}, "notes_on_the_results": {"notes": ["Spin–orbit coupling is added to the collinear state by second variation. In r²SCAN the spin moments within atomic spheres are Zr2 −0.11, Fe 0.97 μB.", "The spins lie in the plane at right angles to c. Along c they cost 0.58 meV per magnetic atom more, so K = −0.51 MJ/m³, to within about 0.06 from the k-points and how they are summed.", "In meV per magnetic atom, the energy along a less that along c is made of −0.44 from spin–orbit coupling in second variation with smearing, −0.15 from removing the smearing and +0.00 from the dipolar fields between the atoms (without a sample's shape). Half the change in each element's spin–orbit energy is Zr +0.07, Fe +0.00, Au −0.64. That splits what two elements cause together equally between them, and would add up to the first part if second order were exact.", "Orbital moments are means over a site's atoms, projected on orthogonalised (Löwdin) atomic orbitals, in second variation, and positive where parallel to the atom's spin.", "The dipolar part is summed over the spin density of the run without spin–orbit coupling. It leaves out each atom's field on itself, taking an atom to be all the points that lie nearest to it.", "In its projected form, r²SCAN sees the spin density only along the direction that is being tested, so a tilt of the spins away from that direction has no exchange field.", "The finest k-mesh has 7,425 points. The directions' energies are summed on it by tetrahedra, which have no smearing but converge more slowly with the k-mesh. The density, the spin and orbital moments and the elements' shares have a Gaussian smearing of 0.1 eV. The PAW data and the cutoff, of 561 eV, are the defaults of the DFT code.", "The remaining notes are on the crystal's structure and ground state.", "The magnetic order is undecided, since the lowest states are too close to rank with confidence. DFT often gives a metal weak moments that the real one lacks, so this one's may not be real."]}, "run_times": {"this_property": ["r²SCAN single point (9 atoms, 275 k-points, spin-polarised): 51 s on 4 vCPUs (Intel Xeon).", "NumPy and SciPy, dipolar sum over the spin density: 5 s on 4 vCPUs (Intel Xeon).", "r²SCAN single point with force-theorem magnetic anisotropy, continued from the converged state, 2 runs (9 atoms, 275 k-points, spin-polarised): 4.1 min (2,200-point k-mesh for the non-self-consistent bands) and 13 min (7,425-point k-mesh for the non-self-consistent bands) on 4 vCPUs (Intel Xeon).", "Together these used 72 vCPU-minutes."]}}